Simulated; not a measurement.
{"material": "amorphous Ta₆₇Ge₂₀Nb₁₃ oxide", "family": "optical oxide films and glasses", "design": {"base": "Ta", "second": "Ge", "second_percent": 20, "third": "Nb", "third_percent": 13, "fourth": null, "fourth_percent": 0}, "nominal_atomic_percent": {"Ge": 5.88, "Nb": 3.82, "O": 70.59, "Ta": 19.71}, "method": "One cell of this glass, which learned potentials quenched from the melt and DFT then relaxed. One cell's values scatter about the glass's. Springs kept the hot anions from pairing. So fast a quench leaves more disorder than a real glass has, and the composition may really crystallise or unmix. VASP then calculated the cells in r²SCAN+rVV10 at one k-point, without spin. A cell counts as relaxed if no force is over 0.15 eV/Å. A learned potential proposes how the ions follow a strain or a field, and directions in which it slides are pinned. That can leave one cell's modulus a fifth too high. The moduli are Voigt's averages, an upper bound. Neighbours are counted within 1.32 times the cation's usual distance to its three nearest anions, and their means are over the cations. The mean bond length averages each kind of bond's median. The formation energy is from the elements' crystals and molecules, whose runs had their own cutoff and k-meshes, with no correction. The electrons' responses are plain r²SCAN's. The spectrum is of independent electrons on a finer mesh, with the empty bands raised by HSE06's shift. Tauc's line is fitted where α is 30,000 to 200,000 per cm, and no gap is given where it ends well below the cells' lowest transitions. The index is at 633 nm, from ε∞ in a finite field, with that spectrum's dispersion.", "check_against_measurements": {"summary": "Against measurements on dense films and bulk glasses of oxides and oxynitrides, this method's mean error, and its root-mean-square error in a change, were: density 1% low and 5% (45 cases); Young's modulus 18% low and 21% (29 cases); index 1% high and 3% (34 cases); dielectric constant κ 3% low and 37% (76 cases); Tauc gap 13% low and 23% (31 cases, and 1 with no value). Over amorphous materials of all sorts, they were 1% high and 2% for 50 bond lengths, and 1% high and 13% for 53 coordination numbers. No formation energy or thermal conductivity was compared.", "properties": {"density": {"bar": "met", "least_change_taken_as_resolved": "12%"}, "Young's modulus": {"bar": "missed, with an error in a change of 21% (23% among films), against a bar of 11% and 64% for predicting no change", "least_change_taken_as_resolved": "26%"}, "refractive index": {"bar": "missed, with an error in a change of 4.1% among films, against a bar of 3.5% and 19% for predicting no change", "least_change_taken_as_resolved": "7%"}, "dielectric constant κ": {"bar": "missed, with an error in a change of 37% (45% among films), against a bar of 15% and 90% for predicting no change", "least_change_taken_as_resolved": "57%"}, "Tauc gap": {"bar": "missed, with an error in a change of 23%, against a bar of 9% and 39% for predicting no change", "least_change_taken_as_resolved": "26%"}, "mean bond length": {"bar": "missed, with an error in a change of 2.7% among films, against a bar of 2% and 22% for predicting no change", "least_change_taken_as_resolved": "4%"}, "mean coordination number": {"bar": "missed, with an error in a change of 13% (15% among films), against a bar of 10% and 69% for predicting no change", "least_change_taken_as_resolved": "17%"}}}, "atoms_in_the_cell": {"Ge": 6, "Nb": 4, "O": 72, "Ta": 20}, "density_g_per_cm3": 6.703, "youngs_modulus_gpa": 100.45, "mean_coordination": 5.6, "mean_bond_length_angstrom": 1.946, "formation_energy_ev_per_atom": -2.766, "static_dielectric_constant": 18.346, "refractive_index": 2.087, "tauc_gap_ev": 4.448, "bulk_modulus_gpa": 63.598, "shear_modulus_gpa": 40.61, "electronic_dielectric_constant": 4.176, "hse06_gap_between_levels_at_gamma_ev": 4.248, "failures": [], "structure_from_the_learned_potential": {"cubic_cell_side_angstrom": 11.279, "positions_angstrom": {"Ge": [[6.521, 5.615, 2.525], [5.836, 0.11, 4.082], [6.616, 4.747, 5.5], [1.731, 6.468, 8.097], [8.539, 8.004, 2.755], [7.146, 6.534, 8.056]], "Nb": [[10.332, 1.286, 7.011], [10.368, 1.682, 10.099], [4.759, 10.649, 0.896], [8.785, 9.881, 7.971]], "O": [[9.824, 4.924, 5.184], [6.487, 1.317, 0.869], [5.173, 1.456, 4.929], [8.481, 9.74, 10.194], [6.69, 10.132, 0.808], [2.209, 7.696, 0.489], [3.694, 1.49, 9.062], [4.691, 3.705, 10.709], [2.22, 7.654, 6.838], [1.483, 2.58, 1.602], [6.169, 2.079, 7.395], [2.547, 9.821, 5.634], [2.506, 1.217, 4.426], [1.496, 11.065, 2.567], [4.476, 6.249, 0.165], [0.508, 9.245, 4.306], [0.491, 0.874, 11.048], [5.832, 4.398, 8.534], [7.678, 3.728, 6.378], [0.916, 0.539, 6.454], [5.329, 11.102, 10.285], [2.129, 10.532, 8.376], [3.434, 8.521, 9.125], [7.775, 9.959, 6.05], [0.623, 1.946, 8.674], [8.769, 4.057, 1.923], [6.59, 6.339, 6.315], [6.73, 1.973, 9.756], [4.847, 8.238, 6.644], [0.769, 5.247, 7.356], [7.196, 11.001, 8.644], [5.934, 6.82, 9.278], [9.846, 8.544, 8.613], [9.044, 9.534, 3.569], [8.265, 5.266, 8.376], [0.846, 6.401, 4.912], [7.197, 7.858, 4.076], [5.051, 6.429, 2.892], [2.123, 4.008, 4.85], [4.421, 8.83, 1.293], [2.864, 7.823, 3.412], [8.959, 1.007, 11.093], [8.829, 1.326, 6.02], [9.484, 6.543, 10.562], [4.99, 4.179, 5.38], [3.126, 5.604, 8.765], [7.522, 0.455, 3.843], [4.619, 10.828, 7.369], [5.532, 9.861, 4.852], [3.691, 3.186, 3.127], [9.25, 2.55, 8.459], [0.141, 9.34, 10.801], [10.448, 3.509, 10.73], [9.246, 8.551, 1.182], [7.685, 4.102, 10.789], [4.879, 11.124, 2.677], [2.997, 2.286, 6.735], [11.138, 2.863, 6.278], [10.006, 10.483, 6.525], [0.998, 7.423, 9.314], [2.699, 10.386, 0.04], [0.126, 4.122, 3.511], [7.528, 8.208, 7.565], [2.461, 5.508, 2.006], [7.43, 5.047, 3.957], [7.71, 6.618, 1.732], [9.969, 0.21, 8.71], [10.728, 0.471, 4.294], [10.644, 5.554, 1.501], [3.713, 1.135, 0.89], [6.073, 4.119, 1.773], [9.706, 6.935, 3.5]], "Ta": [[7.481, 3.398, 8.239], [6.254, 3.061, 0.241], [3.455, 9.3, 7.37], [1.961, 8.833, 10.384], [9.788, 8.424, 10.688], [3.774, 2.698, 5.03], [7.304, 0.003, 10.737], [1.266, 11.133, 4.581], [4.695, 5.409, 9.745], [6.532, 8.507, 5.699], [9.73, 5.086, 3.234], [2.013, 3.936, 2.805], [9.023, 10.96, 4.729], [5.417, 0.839, 8.508], [9.432, 4.871, 0.245], [0.331, 4.55, 5.629], [2.139, 1.132, 7.991], [1.91, 0.773, 1.066], [3.673, 7.107, 1.718], [1.737, 8.006, 4.85]]}}, "structure_relaxed_by_dft": {"cubic_cell_side_angstrom": 11.138, "positions_angstrom": {"Ge": [[6.376, 5.367, 2.386], [5.827, 0.305, 4.112], [6.565, 4.686, 5.463], [1.46, 6.471, 8.18], [8.419, 7.92, 2.503], [7.017, 6.498, 7.983]], "Nb": [[10.24, 1.218, 6.886], [10.316, 1.609, 9.981], [4.95, 10.505, 0.962], [8.825, 9.662, 7.716]], "O": [[9.552, 4.955, 5.186], [6.485, 0.955, 0.876], [5.251, 1.756, 4.818], [8.528, 9.373, 9.88], [6.809, 9.704, 0.751], [2.211, 7.928, 0.605], [3.694, 1.377, 9.102], [4.44, 3.646, 10.534], [1.932, 7.626, 6.856], [1.554, 2.762, 1.523], [6.087, 1.985, 7.345], [2.457, 9.686, 5.577], [2.643, 1.252, 4.461], [1.691, 0.036, 2.481], [4.301, 6.172, 0.162], [0.54, 9.232, 4.029], [0.729, 0.977, 10.906], [5.655, 4.316, 8.408], [7.567, 3.636, 6.365], [1.04, 0.56, 6.384], [5.385, 10.733, 10.126], [2.027, 10.326, 8.481], [3.318, 8.273, 9.048], [7.98, 9.594, 5.774], [0.648, 1.953, 8.552], [8.545, 3.854, 1.946], [6.615, 6.32, 6.184], [6.582, 1.847, 9.702], [4.734, 8.13, 6.513], [0.414, 5.334, 7.407], [7.192, 10.783, 8.439], [5.753, 6.744, 9.15], [9.881, 8.278, 8.238], [8.977, 9.494, 3.211], [8.097, 5.196, 8.337], [0.733, 6.348, 4.808], [6.981, 7.922, 3.794], [4.951, 6.215, 2.82], [2.003, 4.043, 4.919], [4.541, 8.726, 1.409], [2.932, 7.731, 3.512], [8.963, 0.782, 10.95], [8.673, 1.152, 5.98], [9.403, 6.283, 10.294], [4.875, 4.342, 5.433], [2.869, 5.528, 8.667], [7.514, 0.51, 3.746], [4.298, 10.761, 7.251], [5.579, 9.993, 5.055], [3.576, 3.384, 3.162], [9.101, 2.424, 8.424], [0.171, 9.474, 10.627], [10.2, 3.363, 10.671], [9.312, 8.233, 0.963], [7.354, 3.91, 10.689], [4.843, 11.017, 2.75], [3.02, 2.366, 6.788], [10.915, 2.849, 6.223], [10.098, 10.316, 6.295], [0.806, 7.386, 9.513], [2.958, 10.443, 0.119], [11.125, 4.019, 3.557], [7.357, 8.18, 7.494], [2.224, 5.644, 2.018], [7.294, 4.938, 3.873], [7.604, 6.346, 1.564], [9.95, 0.102, 8.548], [10.697, 0.616, 4.207], [10.351, 5.43, 1.483], [4.055, 1.45, 0.809], [5.897, 3.806, 1.773], [9.438, 6.87, 3.461]], "Ta": [[7.333, 3.328, 8.254], [5.827, 2.693, 0.278], [3.34, 9.085, 7.31], [1.982, 9.046, 10.289], [9.951, 8.123, 10.342], [3.707, 2.85, 5.049], [7.382, 10.875, 10.524], [1.349, 11.065, 4.481], [4.492, 5.329, 9.598], [6.471, 8.396, 5.528], [9.463, 5.001, 3.189], [1.862, 4.073, 2.853], [9.033, 10.801, 4.517], [5.381, 0.685, 8.41], [9.074, 4.721, 0.235], [0.171, 4.591, 5.662], [2.188, 1.107, 7.945], [2.177, 1.036, 1.011], [3.597, 7.083, 1.716], [1.634, 7.953, 4.777]]}}, "run_times": ["melt and quench on the learned potential PET-MAD-S 1.6 (with VASP's single points, to correct its pressure), 6 runs (102 atoms): 7,644 to 14,296 s each on 4 vCPUs (AMD EPYC).", "r²SCAN+rVV10 relaxation in VASP, 6 runs (102 atoms): 1,503 to 3,770 s each on 16 vCPUs (AMD EPYC, Intel Xeon).", "r²SCAN response to a field in VASP, 4 runs (102 atoms): 3,195 to 5,313 s each on 16 vCPUs (AMD EPYC).", "r²SCAN+rVV10 force constants in VASP, 4 runs (102 atoms): 1,310 to 1,929 s each on 16 vCPUs (AMD EPYC, Intel Xeon).", "r²SCAN+rVV10 elastic constants in VASP, 6 runs (102 atoms): 1,465 to 3,449 s each on 16 vCPUs (AMD EPYC, Intel Xeon).", "HSE06 levels in VASP, 4 runs (102 atoms): 343 to 460 s each on 16 vCPUs (AMD EPYC).", "r²SCAN optical spectrum in VASP, 4 runs (102 atoms): 745 to 1,693 s each on 16 vCPUs (AMD EPYC).", "r²SCAN response to a field in VASP (again, by damped steps, as the Born charges had missed their sum rule) (102 atoms): 5,935 s on 16 vCPUs (AMD EPYC)."]}